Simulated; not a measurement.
{"material": "amorphous SiO₂/largely crystalline HfO₂ with an oxide layer of 50% Ba and 50% P", "family": "dipole layers between amorphous silica and largely crystalline hafnia", "design": {"dopant": "P", "codopant": "Ba", "share": 50}, "added_cations_1e14_per_cm2": {"Ba": 3.63, "P": 3.63}, "method": "Learned potentials made this structure. NEP89 quenched the two films, and PET-MAD relaxed them, and then, with every mass set to 25 u, melted the middle of the stack at 5000 K, held it at 3200 K for 4.5 ps, cooled it to 1400 K in 9 ps and then to 100 K, and relaxed it. r²SCAN at 500 eV (PAW, Γ point, dipole correction) then relaxed it for up to 12 steps, towards 0.12 eV/Å. Atoms tagged 0 stayed where the potentials put them, and those tagged 2 moved as one body. The undoped stacks' and crystalline oxides' values were calculated beforehand in the DFT code, with the same PAW files. A threshold shift is the vacuum step of a blank, which is the same stack with a layer of HfO₂, less this stack's. In trials with P alone, no chain of bonds joined the silica to the hafnia in 3 of 16 cells. The shift of such a cell is that of two separate faces with the oxide between them, and not of a bonded gate stack.", "check_against_measurements": "This method missed its check: for six elements, differences between mean shifts were 0.32 V off, where 0.25 was allowed and predicting no change gives 0.44. That supports a large change's direction, and not its size. The other quantities are unchecked. No measured shift was compared for Ba. No measured shift was compared for P.", "limits": "There is no silicon channel, gate metal or fixed charge, and the layer was put at the interface by hand. The potentials have no explicit long-range electrostatics. PET-MAD's energies favour large dipoles more than r²SCAN's do, so it probably exaggerates differences between layers. The slab's free faces can set its gap. The melt's height is fixed by an assumed volume for each oxide, which the added thickness mostly repeats.", "note": "This is one small glass. Its step scatters from glass to glass by 0.6 to 1.2 V, depending on the layer, so only the mean of many is a prediction. A state's shares are as the DFT code divides it among the atoms, and another division would give other shares.", "zero_of_the_shifts": "The blank only adds HfO₂ to HfO₂, which should shift nothing, yet its vacuum step lies 0.26 ± 0.05 V from that of the stack with no layer, for an unknown cause. So the zero of these shifts is unsure by about that much, and those from the blank were mostly more negative than the measured ones.", "threshold_shift_of_all_cells_V": {"mean": -0.84, "standard_error": 0.082, "cells": 128, "mean_from_the_stack_with_no_layer": -0.575}, "r2SCAN": {"vacuum_step_hafnia_less_silica_eV": -0.767, "slab_gap_eV": 4.366, "highest_filled_state_shares": {"O": 0.94, "Si": 0.0, "Hf": 0.06, "P": 0.0, "Ba": 0.0}, "lowest_empty_state_shares": {"O": 0.42, "Si": 0.0, "Hf": 0.58, "P": 0.0, "Ba": 0.0}, "threshold_shift_V": -1.01, "largest_force_left_eV_per_angstrom": 0.111, "dopants": {"Ba": {"effective_coordination_number": 4.94, "oxygen_bond_angstrom": 2.688, "share_of_its_oxygens_on_Si": 0.37, "share_of_its_oxygens_on_Hf": 0.47}, "P": {"effective_coordination_number": 3.91, "oxygen_bond_angstrom": 1.541, "share_of_its_oxygens_on_Si": 0.38, "share_of_its_oxygens_on_Hf": 0.31}}, "Si_O_Si_bridges": 43, "oxygens_on_one_Si": 11, "O_O_bonds": 0}, "structure_from_the_learned_potentials": {"cell_angstrom": [10.5, 10.5, 30.0], "elements": "O O Si O Si Si Si O O O O Si O O O O O O O Si O Si O Si O Si Si O O Si O Si O O O O O Si O O Si O Si Si O O Si O O O O Si Si O O O Si O Si O O O O O O O O Si O Si Si O O O O O Hf O O Hf Hf Hf O O Hf O O O O O Hf O O Hf Hf Hf Hf O O O O O Hf O Hf O O O Hf O O O O O O O Hf Hf Hf Hf Hf O Hf Hf O O O O O O Hf O O Hf O O O Hf O O Hf O O O O P O O Ba O Ba O O P Ba Ba O O O O O P O O P O", "tags": "1010111001001001011010101001001001000011101110100000010011100111011000101121211111112112222112121211112112212112222211111121211111112111122111111111111111111111111111", "positions_angstrom": [[3.653, 1.207, 9.818], [4.858, 1.587, 7.497], [6.446, 6.0, 9.915], [4.294, 5.002, 6.575], [0.195, 3.335, 11.238], [3.688, 0.033, 10.984], [5.486, 7.624, 13.975], [9.667, 4.363, 5.98], [8.791, 8.791, 8.123], [1.648, 3.991, 10.974], [9.619, 6.216, 7.643], [8.195, 3.984, 6.6], [5.359, 6.938, 10.616], [8.882, 0.385, 5.028], [7.023, 5.058, 6.244], [9.552, 4.201, 10.479], [2.601, 3.229, 5.764], [3.669, 9.006, 10.408], [6.749, 4.383, 10.327], [2.325, 1.642, 5.864], [5.774, 6.191, 14.775], [7.65, 1.052, 5.874], [5.559, 8.953, 14.957], [9.894, 7.629, 8.379], [6.608, 7.913, 12.815], [5.708, 5.776, 6.832], [1.197, 8.036, 6.104], [0.693, 6.107, 12.032], [0.794, 8.129, 7.701], [0.125, 5.529, 6.549], [8.033, 10.002, 11.53], [8.999, 10.402, 8.129], [2.305, 1.253, 7.468], [3.92, 7.382, 13.741], [0.942, 1.291, 5.122], [7.701, 0.554, 7.426], [5.988, 5.991, 8.42], [3.509, 1.893, 8.374], [7.947, 9.687, 14.086], [9.177, 7.8, 12.468], [3.913, 7.48, 9.975], [0.524, 9.231, 5.251], [7.944, 8.874, 12.666], [6.762, 10.062, 15.108], [0.034, 1.82, 10.84], [8.339, 3.732, 8.197], [2.122, 5.404, 11.659], [3.242, 3.494, 8.384], [4.696, 9.592, 6.94], [5.389, 7.23, 6.17], [7.774, 2.646, 5.821], [4.857, 0.524, 6.239], [4.173, 8.086, 6.848], [8.07, 6.217, 9.767], [3.883, 7.493, 8.342], [3.593, 0.827, 5.255], [8.291, 4.558, 9.612], [10.294, 10.458, 12.364], [0.01, 7.502, 11.586], [1.544, 5.079, 7.209], [6.196, 0.616, 5.341], [1.612, 10.16, 14.046], [4.165, 1.487, 16.333], [10.292, 7.6, 9.985], [0.556, 6.672, 5.483], [9.076, 0.462, 9.619], [2.872, 6.386, 10.59], [10.387, 0.167, 5.608], [2.803, 8.039, 5.987], [2.924, 4.26, 6.979], [9.279, 0.69, 11.24], [10.269, 0.291, 7.219], [5.076, 2.832, 21.751], [8.574, 1.066, 22.157], [6.154, 4.572, 23.148], [5.679, 0.797, 18.728], [1.879, 6.318, 24.125], [5.178, 6.406, 21.364], [7.939, 3.816, 13.69], [1.584, 6.331, 20.349], [3.666, 4.559, 18.231], [6.049, 6.92, 19.352], [7.546, 2.797, 20.529], [7.722, 9.798, 20.513], [9.564, 1.069, 23.903], [6.08, 1.053, 14.747], [7.791, 7.835, 18.589], [6.152, 1.071, 23.155], [8.35, 2.819, 24.249], [3.209, 8.07, 24.086], [7.042, 6.324, 22.53], [4.835, 0.338, 11.996], [8.211, 1.102, 18.499], [1.879, 9.815, 24.128], [4.032, 8.118, 22.156], [7.043, 2.82, 22.53], [1.548, 2.821, 20.433], [8.348, 6.314, 24.245], [8.014, 4.291, 18.386], [8.571, 8.036, 22.141], [0.64, 8.037, 20.927], [5.216, 5.793, 18.022], [9.566, 4.57, 23.89], [2.371, 6.527, 15.755], [6.867, 2.629, 18.602], [3.205, 1.067, 24.076], [0.128, 2.811, 23.186], [7.266, 10.0, 16.585], [7.042, 9.821, 22.533], [8.577, 4.519, 22.14], [3.032, 8.006, 20.338], [8.348, 9.815, 24.256], [0.127, 6.317, 23.189], [0.126, 9.815, 23.198], [6.152, 8.071, 23.157], [0.839, 4.564, 24.963], [4.099, 4.569, 22.2], [4.168, 1.062, 22.275], [3.774, 1.269, 18.534], [9.126, 4.548, 20.12], [6.996, 9.79, 18.52], [0.66, 4.582, 20.939], [9.564, 8.07, 23.898], [9.196, 8.002, 20.158], [3.207, 4.571, 24.075], [2.287, 2.799, 18.503], [2.449, 10.246, 18.357], [2.622, 9.798, 22.23], [0.762, 0.984, 20.888], [4.898, 3.118, 18.795], [3.813, 5.43, 14.699], [5.105, 9.824, 21.706], [0.839, 1.07, 24.972], [9.284, 0.968, 20.214], [7.631, 6.245, 20.564], [10.06, 6.268, 19.516], [2.669, 6.3, 22.264], [1.878, 2.816, 24.123], [0.838, 8.064, 24.97], [10.1, 2.785, 19.602], [1.701, 9.718, 20.223], [3.156, 4.721, 20.28], [10.128, 9.735, 19.482], [3.238, 1.141, 20.438], [4.855, 3.206, 14.517], [9.031, 2.795, 13.476], [2.624, 2.905, 22.254], [1.212, 8.524, 12.101], [1.053, 2.71, 16.144], [0.652, 7.742, 17.03], [5.847, 2.528, 12.162], [5.372, 8.656, 18.893], [8.483, 1.847, 12.295], [1.234, 9.997, 12.614], [2.867, 9.074, 15.972], [7.977, 5.254, 16.002], [9.476, 2.098, 14.73], [2.183, 0.248, 11.664], [2.985, 4.953, 12.959], [10.341, 3.462, 12.86], [1.997, 5.969, 18.217], [1.228, 6.375, 16.849], [6.364, 2.826, 16.5], [0.293, 5.229, 16.46], [5.319, 2.195, 15.57], [3.296, 4.263, 16.29]]}, "structure_after_r2SCAN": {"cell_angstrom": [10.5, 10.5, 30.0], "elements": "O O Si O Si Si Si O O O O Si O O O O O O O Si O Si O Si O Si Si O O Si O Si O O O O O Si O O Si O Si Si O O Si O O O O Si Si O O O Si O Si O O O O O O O O Si O Si Si O O O O O Hf O O Hf Hf Hf O O Hf O O O O O Hf O O Hf Hf Hf Hf O O O O O Hf O Hf O O O Hf O O O O O O O Hf Hf Hf Hf Hf O Hf Hf O O O O O O Hf O O Hf O O O Hf O O Hf O O O O P O O Ba O Ba O O P Ba Ba O O O O O P O O P O", "tags": "1010111001001001011010101001001001000011101110100000010011100111011000101121211111112112222112121211112112212112222211111121211111112111122111111111111111111111111111", "positions_angstrom": [[3.695, 1.222, 9.814], [4.858, 1.587, 7.497], [6.464, 6.016, 9.908], [4.294, 5.002, 6.575], [0.255, 3.354, 11.166], [3.721, 0.03, 10.967], [5.56, 7.716, 13.806], [9.667, 4.363, 5.98], [8.791, 8.791, 8.123], [1.687, 4.022, 10.87], [9.619, 6.216, 7.643], [8.195, 3.984, 6.6], [5.373, 6.945, 10.607], [8.882, 0.385, 5.028], [7.023, 5.058, 6.244], [9.595, 4.219, 10.429], [2.601, 3.229, 5.764], [3.686, 9.022, 10.368], [6.781, 4.405, 10.313], [2.325, 1.642, 5.864], [5.878, 6.327, 14.662], [7.65, 1.052, 5.874], [5.612, 9.081, 14.744], [9.894, 7.629, 8.379], [6.696, 7.972, 12.662], [5.708, 5.776, 6.832], [1.197, 8.036, 6.104], [0.743, 6.114, 12.015], [0.794, 8.129, 7.701], [0.125, 5.529, 6.549], [8.087, 10.057, 11.456], [8.999, 10.402, 8.129], [2.305, 1.253, 7.468], [4.02, 7.426, 13.51], [0.942, 1.291, 5.122], [7.701, 0.554, 7.426], [5.988, 5.991, 8.42], [3.509, 1.893, 8.374], [8.061, 9.693, 14.012], [9.251, 7.836, 12.412], [3.932, 7.494, 9.967], [0.524, 9.231, 5.251], [8.028, 8.918, 12.575], [6.824, 10.174, 14.924], [0.107, 1.836, 10.787], [8.339, 3.732, 8.197], [2.159, 5.411, 11.599], [3.242, 3.494, 8.384], [4.696, 9.592, 6.94], [5.389, 7.23, 6.17], [7.774, 2.646, 5.821], [4.857, 0.524, 6.239], [4.173, 8.086, 6.848], [8.085, 6.244, 9.745], [3.883, 7.493, 8.342], [3.593, 0.827, 5.255], [8.316, 4.584, 9.6], [10.342, 10.466, 12.313], [0.083, 7.512, 11.557], [1.544, 5.079, 7.209], [6.196, 0.616, 5.341], [1.656, 10.19, 13.993], [4.421, 1.611, 16.174], [10.329, 7.594, 9.965], [0.556, 6.672, 5.483], [9.127, 0.51, 9.581], [2.876, 6.403, 10.529], [10.387, 0.167, 5.608], [2.803, 8.039, 5.987], [2.924, 4.26, 6.979], [9.343, 0.732, 11.202], [10.269, 0.291, 7.219], [5.36, 3.046, 21.535], [8.849, 1.286, 21.952], [6.434, 4.782, 22.942], [5.925, 1.0, 18.698], [2.159, 6.528, 23.918], [5.453, 6.613, 21.151], [8.012, 3.943, 13.492], [1.834, 6.534, 20.172], [3.892, 4.743, 18.048], [6.317, 7.082, 19.147], [7.83, 2.994, 20.315], [8.018, 10.006, 20.326], [9.844, 1.28, 23.696], [6.244, 1.189, 14.498], [8.04, 8.046, 18.389], [6.432, 1.282, 22.949], [8.63, 3.03, 24.043], [3.489, 8.28, 23.88], [7.322, 6.534, 22.323], [4.864, 0.303, 11.987], [8.457, 1.273, 18.277], [2.159, 10.026, 23.922], [4.302, 8.332, 21.945], [7.322, 3.031, 22.324], [1.803, 3.016, 20.259], [8.628, 6.524, 24.039], [8.242, 4.487, 18.178], [8.843, 8.23, 21.934], [0.888, 8.246, 20.744], [5.429, 5.992, 17.812], [9.846, 4.78, 23.684], [2.524, 6.627, 15.562], [7.123, 2.808, 18.403], [3.485, 1.278, 23.87], [0.408, 3.022, 22.98], [7.228, 10.194, 16.428], [7.322, 10.032, 22.327], [8.852, 4.719, 21.933], [3.272, 8.209, 20.137], [8.628, 10.026, 24.049], [0.407, 6.527, 22.983], [0.406, 10.026, 22.992], [6.432, 8.282, 22.95], [1.119, 4.775, 24.756], [4.377, 4.778, 22.002], [4.452, 1.275, 22.078], [4.036, 1.464, 18.358], [9.386, 4.746, 19.908], [7.204, 9.978, 18.375], [0.909, 4.778, 20.753], [9.844, 8.28, 23.692], [9.469, 8.211, 19.949], [3.487, 4.782, 23.868], [2.541, 2.982, 18.341], [2.694, 10.451, 18.173], [2.9, 10.006, 22.029], [1.001, 1.191, 20.718], [5.157, 3.311, 18.544], [3.953, 5.495, 14.54], [5.384, 10.035, 21.509], [1.119, 1.28, 24.765], [9.545, 1.173, 20.0], [7.905, 6.428, 20.357], [10.325, 6.47, 19.327], [2.946, 6.505, 22.062], [2.158, 3.027, 23.916], [1.118, 8.274, 24.764], [10.372, 2.983, 19.369], [1.956, 9.929, 20.04], [3.418, 4.921, 20.083], [10.41, 9.945, 19.266], [3.482, 1.341, 20.255], [5.043, 3.348, 14.355], [9.083, 2.891, 13.394], [2.91, 3.114, 22.056], [1.281, 8.54, 12.055], [1.139, 2.829, 16.099], [0.834, 7.874, 16.833], [5.905, 2.493, 12.018], [5.614, 8.821, 18.782], [8.556, 1.886, 12.25], [1.28, 10.012, 12.568], [3.034, 9.19, 15.868], [8.145, 5.436, 15.793], [9.476, 2.263, 14.694], [2.214, 0.271, 11.613], [3.061, 4.939, 12.85], [10.43, 3.486, 12.787], [2.209, 6.138, 18.032], [1.403, 6.502, 16.676], [6.618, 2.937, 16.284], [0.457, 5.354, 16.332], [5.542, 2.327, 15.384], [3.446, 4.37, 16.138]]}, "run_times": ["melt and quench of 2 cells with the learned potential PET-MAD, 64 runs (166 atoms): 2,567 to 7,205 s each on 4 vCPUs (AMD EPYC, Intel Xeon).", "r²SCAN relaxation, 128 runs (166 atoms): 124 to 1,775 s each on 16 vCPUs (AMD EPYC, Intel Xeon).", "HSE06 single point, 4 runs (166 atoms): 391 to 830 s each on 16 vCPUs (AMD EPYC)."]}